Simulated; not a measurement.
{"formula": "Ca4SiAs", "space_group": "P4/mmm", "property": "optical response and colour of a metal", "method": {"name": "r²SCAN", "program": "dft", "known_error": "In our tests on 21 metals, its reflectance near 633 nm missed the measured one by 4 percentage points in the median, but by 19 to 28 in copper, TiN and AuAl₂, and in an earlier test by 38 in VN."}, "notes": ["The spectrum is that of independent particles, without local fields or spin–orbit coupling. The free electrons' damping isn't calculated, but taken as 0.1 eV. The transitions between bands are smeared by 0.1 eV, and their lifetimes, which would smooth peaks and dips, are left out.", "A reflectance is a flat surface's at normal incidence, and the colour is that of its mirror reflection in daylight. They and ε are means over polarisations. The film is free-standing and has that mean ε, and the sunlight is AM1.5G. The sphere is far smaller than the wavelength, and a value for a range is a mean over photon energy.", "The lowest plasmon is taken as the first energy at which ε₁ rises through zero with an ε₂ under 2, or under 5 if that zero is sharp. The strongest peak of energy loss can lie far higher."], "structure": {"cell": {"a": 4.995, "c": 7.048}, "sites": [["Ca", "4i", 0, 0.5, 0.2468], ["Si", "1a", 0, 0, 0], ["As", "1d", 0.5, 0.5, 0.5]], "relaxed_in": "r²SCAN", "starting_structure": "a calculated one from the Alexandria database"}, "values": {"unscreened_plasma_energy_of_free_electrons_eV": 2.62, "least_unscreened_plasma_energy_over_polarisations_eV": 2.53, "polarisation_of_plasmon_and_onset": "none, as they are those of the mean ε", "lowest_plasmon_eV": 0.89, "interband_onset_eV": null, "width_of_clear_window_above_plasmon_eV": 0.54, "reflectance_percent": {"450 nm": 31, "550 nm": 30, "633 nm": 27, "650 nm": 27}, "permittivity_at_633_nm": {"ε1": 8.2, "ε2": 4.3}, "interband_ε2": {"0.5 eV": 0.21, "0.75 eV": 0.06, "1 eV": 0.04, "1.25 eV": 0.07, "1.5 eV": 2.1, "2 eV": 4.3, "3 eV": 7.3, "5 eV": 7.5}, "colour_CIELAB": {"L*": 61, "a*": -2, "b*": -3, "C*": 4}, "sunlight_absorbed_by_an_opaque_piece_percent": 70, "daylight_through_a_10_nm_film_percent": 54, "width_of_hyperbolic_range_eV": 0.0, "absorption_of_a_small_sphere_in_water_um2_per_um3": {"400 to 700 nm": 9.3, "700 to 1350 nm": 2.4}, "mean_interband_ε2_from_800_to_2500_nm": 0.33}, "ground_state": {"method": "r²SCAN", "program": "dft", "energy_above_hull_meV_per_atom": 15, "magnetic_order": "none"}, "notes_on_the_results": {"notes": ["The free electrons' plasma energy is 2.62 eV (2.5 across c and 2.8 along c). With the transitions between bands, the lowest plasmon lies at 0.89 eV, where the mean ε₁ rises through zero and ε₂, with the free electrons' part, is 0.99. By axis, the lowest plasmons are: 0.86 eV across c and 0.95 eV along c.", "Up to 8 eV, the mean ε₂ of the transitions between bands has local peaks of 12 at 3.8 eV and 7.5 at 4.9 eV. It is already over 1 at 0.3 eV, the lowest energy that is looked at, so no onset is given. But it falls under 1 higher up. Counting only energies below 5 eV, it stays there longest from 0.34 eV, and that stretch ends at 1.44 eV. It stays under 1 from the plasmon up to 1.44 eV, which is a clear window of 0.54 eV.", "At 633 nm, depending on the polarisation, it reflects 28% across c and 25% along c, a contrast of 2 points by the unrounded values.", "Between 0.5 and 5 eV, a small sphere of it in water absorbs with its most prominent peak at 0.75 eV, where its cross-section for each volume is 38 μm² per μm³ and ε is −3.0 + 1.6i for the polarisation that absorbs most. By 5 eV that cross-section has risen further, to 61. The sphere's plasmon needs ε₁ near −3.5 and a small ε₂.", "From 4.07 eV to 4.54 eV, ε₁ is negative for one polarisation and positive for another, and that is the widest of several such stretches. But to count as hyperbolic it has to be larger in size than ε₂ in both, and no such range is 0.05 eV wide. Within that stretch it comes nearest at 4.34 eV, where ε is 1.7 + 6.7i across c and −1.5 + 5.7i along c."]}, "run_times": {"this_property": ["r²SCAN single point with independent-particle optics (6 atoms, 360 k-points, 180-point k-mesh for the optics, 100 bands, k·p interpolation between the k-points): 32 s on 4 vCPUs (AMD EPYC)."]}}